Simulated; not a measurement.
{"material": "amorphous Zr₃₆Hf₃₅Ta₂₉ oxide", "family": "optical oxide films and glasses", "design": {"base": "Zr", "second": "Ta", "second_percent": 29, "third": "Hf", "third_percent": 35, "fourth": null, "fourth_percent": 0}, "nominal_atomic_percent": {"Hf": 11.13, "O": 68.2, "Ta": 9.22, "Zr": 11.45}, "method": "One cell of this glass, which learned potentials quenched from the melt and DFT then relaxed. One cell's values scatter about the glass's. Springs kept the hot anions from pairing. So fast a quench leaves more disorder than a real glass has, and the composition may really crystallise or unmix. VASP then calculated the cells in r²SCAN+rVV10 at one k-point, without spin. A cell counts as relaxed if no force is over 0.15 eV/Å. A learned potential proposes how the ions follow a strain or a field, and directions in which it slides are pinned. That can leave one cell's modulus a fifth too high. The moduli are Voigt's averages, an upper bound. Neighbours are counted within 1.32 times the cation's usual distance to its three nearest anions, and their means are over the cations. The mean bond length averages each kind of bond's median. The formation energy is from the elements' crystals and molecules, whose runs had their own cutoff and k-meshes, with no correction. The electrons' responses are plain r²SCAN's. The spectrum is of independent electrons on a finer mesh, with the empty bands raised by HSE06's shift. Tauc's line is fitted where α is 30,000 to 200,000 per cm, and no gap is given where it ends well below the cells' lowest transitions. The index is at 633 nm, from ε∞ in a finite field, with that spectrum's dispersion.", "check_against_measurements": {"summary": "Against measurements on dense films and bulk glasses of oxides and oxynitrides, this method's mean error, and its root-mean-square error in a change, were: density 1% low and 5% (45 cases); Young's modulus 18% low and 21% (29 cases); index 1% high and 3% (34 cases); dielectric constant κ 3% low and 37% (76 cases); Tauc gap 13% low and 23% (31 cases, and 1 with no value). Over amorphous materials of all sorts, they were 1% high and 2% for 50 bond lengths, and 1% high and 13% for 53 coordination numbers. No formation energy or thermal conductivity was compared.", "properties": {"density": {"bar": "met", "least_change_taken_as_resolved": "12%"}, "Young's modulus": {"bar": "missed, with an error in a change of 21% (23% among films), against a bar of 11% and 64% for predicting no change", "least_change_taken_as_resolved": "26%"}, "refractive index": {"bar": "missed, with an error in a change of 4.1% among films, against a bar of 3.5% and 19% for predicting no change", "least_change_taken_as_resolved": "7%"}, "dielectric constant κ": {"bar": "missed, with an error in a change of 37% (45% among films), against a bar of 15% and 90% for predicting no change", "least_change_taken_as_resolved": "57%"}, "Tauc gap": {"bar": "missed, with an error in a change of 23%, against a bar of 9% and 39% for predicting no change", "least_change_taken_as_resolved": "26%"}, "mean bond length": {"bar": "missed, with an error in a change of 2.7% among films, against a bar of 2% and 22% for predicting no change", "least_change_taken_as_resolved": "4%"}, "mean coordination number": {"bar": "missed, with an error in a change of 13% (15% among films), against a bar of 10% and 69% for predicting no change", "least_change_taken_as_resolved": "17%"}}}, "known_limit": "In the comparison with measurements, five of nine films with much La or Zr had a calculated κ of 1.6 to 1.8 times the measured one, though two of LaLuO₃ had a third too little. So a rise in κ that comes from adding either may not be real.", "atoms_in_the_cell": {"Hf": 11, "O": 69, "Ta": 10, "Zr": 11}, "density_g_per_cm3": 7.394, "youngs_modulus_gpa": 105.704, "mean_coordination": 6.188, "mean_bond_length_angstrom": 2.064, "formation_energy_ev_per_atom": -3.466, "bulk_modulus_gpa": 98.116, "shear_modulus_gpa": 40.026, "failures": [], "structure_from_the_learned_potential": {"cubic_cell_side_angstrom": 11.01, "positions_angstrom": {"Hf": [[6.391, 0.695, 0.738], [2.978, 10.028, 2.918], [9.071, 6.633, 9.849], [10.209, 4.145, 0.693], [9.284, 1.329, 1.818], [1.431, 0.889, 0.673], [11.006, 4.115, 8.459], [6.644, 8.353, 5.407], [7.539, 0.337, 4.43], [4.559, 1.116, 5.881], [5.8, 3.618, 8.486]], "O": [[4.527, 2.81, 7.171], [2.33, 10.091, 0.98], [6.592, 5.025, 7.327], [7.48, 9.356, 1.168], [6.259, 6.438, 1.175], [1.717, 0.866, 2.763], [0.379, 0.315, 5.162], [4.791, 4.304, 2.066], [4.783, 8.015, 6.225], [3.075, 0.622, 10.243], [1.278, 1.011, 8.835], [5.754, 4.816, 10.372], [9.735, 8.313, 10.701], [3.359, 0.016, 4.63], [8.651, 1.036, 6.07], [5.561, 10.834, 10.115], [8.491, 3.201, 1.282], [7.163, 8.659, 7.414], [3.982, 6.398, 9.206], [10.864, 7.284, 4.661], [5.995, 7.122, 3.91], [1.309, 9.112, 3.48], [6.605, 9.604, 3.769], [7.234, 0.937, 2.487], [7.88, 10.659, 8.556], [9.583, 7.665, 8.023], [4.004, 8.375, 3.173], [4.298, 0.442, 7.843], [6.071, 10.701, 6.044], [10.13, 2.931, 9.887], [10.895, 5.1, 2.22], [3.51, 2.57, 4.375], [9.148, 1.984, 3.751], [2.322, 9.536, 7.332], [4.902, 8.738, 9.02], [10.831, 9.132, 6.427], [8.296, 0.88, 10.977], [1.413, 6.866, 8.383], [2.896, 5.146, 0.198], [10.24, 2.514, 7.407], [8.912, 5.051, 8.577], [7.155, 7.188, 9.616], [1.224, 7.433, 1.001], [8.557, 9.54, 5.474], [4.78, 10.474, 1.529], [4.747, 5.06, 5.121], [10.988, 2.318, 1.289], [6.106, 1.925, 4.767], [7.057, 4.4, 3.08], [4.197, 2.892, 9.668], [2.467, 6.081, 3.456], [2.338, 1.44, 6.526], [2.695, 2.485, 0.971], [9.917, 8.148, 2.519], [8.533, 3.913, 5.559], [11.001, 5.471, 10.187], [4.684, 8.167, 0.474], [7.259, 2.356, 8.59], [2.6, 8.641, 9.86], [1.892, 3.531, 8.477], [10.164, 10.763, 8.221], [9.304, 10.566, 3.073], [2.394, 7.002, 6.07], [0.531, 2.935, 4.799], [10.541, 5.275, 6.754], [8.052, 6.85, 5.721], [8.517, 5.432, 0.404], [5.934, 2.664, 0.678], [10.567, 10.831, 0.851]], "Ta": [[6.932, 4.457, 1.262], [5.496, 6.834, 10.314], [8.974, 9.385, 7.406], [3.862, 9.879, 10.669], [2.942, 1.888, 8.495], [9.368, 9.311, 1.204], [8.342, 5.362, 6.734], [1.852, 1.632, 4.516], [9.728, 2.461, 5.462], [3.961, 3.673, 0.458]], "Zr": [[3.886, 6.785, 4.617], [0.41, 7.09, 6.596], [5.959, 10.222, 8.143], [0.939, 10.867, 7.161], [5.889, 8.325, 2.273], [3.306, 7.886, 7.788], [8.993, 1.435, 8.952], [1.903, 6.713, 10.375], [5.312, 3.685, 3.972], [10.524, 9.36, 4.306], [0.755, 6.753, 2.812]]}}, "structure_relaxed_by_dft": {"cubic_cell_side_angstrom": 10.971, "positions_angstrom": {"Hf": [[6.384, 0.661, 0.745], [2.952, 10.008, 2.901], [9.05, 6.603, 9.816], [10.174, 4.133, 0.69], [9.263, 1.336, 1.816], [1.414, 0.887, 0.609], [0.0, 4.106, 8.431], [6.617, 8.325, 5.373], [7.503, 0.349, 4.429], [4.533, 1.11, 5.869], [5.782, 3.633, 8.452]], "O": [[4.521, 2.808, 7.142], [2.313, 10.058, 0.957], [6.575, 5.063, 7.325], [7.423, 9.358, 1.128], [6.247, 6.432, 1.161], [1.703, 0.872, 2.737], [0.366, 0.341, 5.147], [4.797, 4.302, 2.079], [4.765, 7.998, 6.203], [3.093, 0.615, 10.192], [1.254, 1.011, 8.862], [5.744, 4.8, 10.34], [9.703, 8.315, 10.616], [3.317, 0.025, 4.623], [8.621, 1.017, 6.083], [5.549, 10.773, 10.082], [8.462, 3.183, 1.274], [7.134, 8.613, 7.381], [3.975, 6.345, 9.138], [10.801, 7.264, 4.635], [5.961, 7.094, 3.885], [1.293, 9.074, 3.454], [6.593, 9.575, 3.737], [7.205, 0.954, 2.49], [7.847, 10.614, 8.52], [9.523, 7.591, 7.954], [3.972, 8.354, 3.163], [4.297, 0.442, 7.822], [6.042, 10.644, 6.011], [10.099, 2.923, 9.856], [10.843, 5.053, 2.247], [3.51, 2.572, 4.37], [9.104, 1.967, 3.759], [2.326, 9.523, 7.303], [4.9, 8.676, 9.013], [10.795, 9.109, 6.404], [8.283, 0.856, 10.945], [1.394, 6.815, 8.345], [2.906, 5.136, 0.21], [10.244, 2.478, 7.393], [8.896, 5.014, 8.559], [7.147, 7.162, 9.58], [1.185, 7.41, 0.997], [8.525, 9.515, 5.444], [4.757, 10.423, 1.531], [4.732, 5.05, 5.136], [10.963, 2.315, 1.271], [6.089, 1.913, 4.771], [7.059, 4.408, 3.094], [4.205, 2.877, 9.637], [2.453, 6.034, 3.436], [2.325, 1.444, 6.526], [2.701, 2.457, 0.959], [9.854, 8.113, 2.485], [8.466, 3.873, 5.582], [10.968, 5.452, 10.16], [4.61, 8.107, 0.488], [7.242, 2.369, 8.569], [2.581, 8.601, 9.798], [1.898, 3.526, 8.471], [10.132, 10.693, 8.226], [9.28, 10.531, 3.027], [2.373, 6.996, 6.033], [0.532, 2.957, 4.788], [10.502, 5.235, 6.713], [8.031, 6.829, 5.649], [8.495, 5.425, 0.413], [5.923, 2.647, 0.689], [10.551, 10.793, 0.827]], "Ta": [[6.913, 4.449, 1.272], [5.471, 6.822, 10.262], [8.943, 9.347, 7.372], [3.849, 9.829, 10.63], [2.94, 1.885, 8.483], [9.324, 9.295, 1.173], [8.328, 5.368, 6.708], [1.844, 1.644, 4.483], [9.707, 2.448, 5.462], [3.972, 3.656, 0.468]], "Zr": [[3.863, 6.763, 4.591], [0.398, 7.065, 6.568], [5.939, 10.169, 8.111], [0.93, 10.84, 7.155], [5.855, 8.302, 2.256], [3.289, 7.844, 7.749], [8.968, 1.426, 8.92], [1.889, 6.685, 10.346], [5.322, 3.684, 3.984], [10.474, 9.331, 4.276], [0.734, 6.714, 2.808]]}}, "run_times": ["melt and quench on the learned potential PET-MAD-S 1.6 (with VASP's single points, to correct its pressure), 6 runs (97 to 101 atoms): 4,845 to 8,698 s each on 4 vCPUs (AMD EPYC).", "r²SCAN+rVV10 relaxation in VASP, 6 runs (97 to 101 atoms): 471 to 1,657 s each on 16 vCPUs (AMD EPYC).", "r²SCAN response to a field in VASP, 4 runs (97 to 101 atoms): 1,795 to 3,103 s each on 16 vCPUs (AMD EPYC).", "r²SCAN+rVV10 force constants in VASP, 4 runs (97 to 101 atoms): 557 to 1,084 s each on 16 vCPUs (AMD EPYC, Intel Xeon).", "r²SCAN+rVV10 elastic constants in VASP, 6 runs (97 to 101 atoms): 1,079 to 1,861 s each on 16 vCPUs (AMD EPYC, Intel Xeon).", "HSE06 levels in VASP, 4 runs (97 to 101 atoms): 289 to 323 s each on 16 vCPUs (AMD EPYC).", "r²SCAN optical spectrum in VASP, 4 runs (97 to 101 atoms): 499 to 1,150 s each on 16 vCPUs (AMD EPYC, Intel Xeon)."]}